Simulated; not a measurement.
{"material": "amorphous C₈₁H₁₉ at 2.819 g/cm³", "nominal_atomic_percent": {"C": 81.0, "H": 19.0}, "how_its_cells_were_made": "Learned potentials (NEPs) cooled 6 melts of about 116 atoms (starting temperature 4000 K) at 8.8 to 140 K/ps, at the stated density. Of several coolings of each, the amorphous one of lowest energy was annealed by the learned potential PET-MAD. The amorphous ones were 6 from NEP89. VASP, in r²SCAN+rVV10 without spin, then relaxed each glass's atoms at 0 K. Springs hindered gas molecules from forming while it was hot. The density is an input. So fast a quench leaves far more dangling bonds than a real film has, and the composition may really crystallise or unmix.", "cell": "Number 4 of 6. One cell's values scatter about the glass's.", "atoms_in_the_cell": {"C": 94, "H": 22}, "structure": {"method": "A learned potential's quench, last relaxed in r²SCAN+rVV10 by our DFT code.", "cubic_cell_side_angstrom": 8.786, "positions_angstrom": {"C": [[5.67, 4.15, 1.58], [2.96, 0.79, 1.71], [1.13, 3.93, 6.46], [0.03, 2.33, 0.98], [2.68, 4.49, 4.14], [4.66, 3.49, 2.45], [0.86, 1.66, 5.72], [5.56, 1.84, 0.73], [1.29, 5.92, 2.51], [6.66, 8.69, 4.78], [5.92, 1.65, 2.18], [7.11, 4.51, 3.37], [2.36, 2.03, 3.63], [3.52, 8.63, 3.79], [7.45, 6.88, 7.84], [3.17, 1.0, 0.3], [6.35, 3.53, 6.89], [6.69, 4.51, 4.64], [6.86, 3.83, 8.1], [2.8, 4.28, 1.28], [0.86, 2.46, 8.54], [8.07, 8.75, 0.8], [4.09, 2.22, 0.41], [4.17, 7.45, 4.48], [3.67, 3.94, 5.23], [5.1, 6.48, 7.2], [7.45, 2.17, 5.02], [8.1, 1.27, 1.42], [0.29, 6.2, 6.35], [1.24, 6.39, 3.86], [6.46, 5.29, 2.27], [6.02, 1.38, 6.65], [5.51, 7.74, 5.24], [5.17, 2.08, 4.47], [7.97, 3.51, 2.91], [2.79, 2.01, 2.36], [7.94, 2.23, 3.59], [2.52, 0.78, 4.37], [7.19, 3.58, 5.65], [0.57, 3.55, 7.75], [3.21, 8.43, 2.35], [4.12, 7.37, 0.43], [4.04, 5.89, 6.39], [6.14, 3.38, 0.52], [3.61, 4.63, 6.49], [6.62, 8.15, 0.92], [7.9, 8.57, 5.83], [7.26, 1.26, 2.65], [6.67, 6.77, 0.29], [6.09, 0.09, 7.4], [7.19, 8.65, 3.3], [6.22, 1.31, 5.15], [2.1, 5.72, 4.84], [3.26, 6.69, 5.44], [2.73, 4.69, 0.0], [8.66, 8.26, 3.23], [1.49, 8.33, 6.38], [1.28, 3.0, 5.51], [3.87, 8.49, 7.05], [1.12, 0.06, 7.8], [0.28, 7.58, 5.67], [7.47, 8.28, 7.26], [1.76, 3.29, 4.18], [1.01, 6.9, 1.38], [1.8, 0.65, 5.49], [5.66, 0.35, 0.04], [0.37, 8.17, 1.76], [2.57, 5.1, 2.51], [3.49, 4.01, 7.76], [8.24, 5.87, 7.44], [4.49, 2.85, 5.4], [3.56, 7.25, 1.65], [8.37, 4.73, 0.83], [5.13, 2.62, 6.8], [7.41, 5.79, 1.3], [0.1, 5.84, 1.57], [8.39, 1.25, 5.72], [4.59, 6.34, 3.51], [3.67, 6.08, 2.45], [0.43, 7.34, 4.22], [6.22, 7.93, 2.38], [1.89, 1.36, 8.18], [4.09, 8.69, 8.56], [1.22, 5.31, 5.99], [3.5, 3.05, 1.57], [5.22, 2.33, 3.11], [5.18, 7.91, 6.71], [5.12, 6.4, 8.69], [4.18, 2.89, 7.91], [5.96, 6.55, 2.95], [8.44, 0.2, 8.14], [2.74, 7.56, 6.61], [8.26, 4.51, 8.16], [8.42, 3.53, 1.63]], "H": [[1.14, 0.13, 1.69], [2.37, 1.75, 7.29], [0.92, 3.58, 3.54], [8.15, 3.96, 5.92], [1.7, 6.88, 0.56], [0.37, 0.38, 3.58], [5.99, 5.94, 6.87], [5.32, 8.51, 2.5], [5.94, 5.17, 5.01], [8.21, 1.25, 7.96], [4.9, 5.41, 0.26], [2.19, 5.56, 8.47], [2.51, 6.87, 7.42], [4.36, 4.17, 3.19], [4.67, 5.47, 4.15], [6.01, 6.79, 5.24], [0.18, 1.87, 3.57], [3.75, 0.67, 6.56], [1.51, 8.08, 8.45], [6.96, 1.75, 7.03], [4.36, 0.54, 3.71], [6.65, 6.55, 3.78]]}}, "density": {"method": "It's an input.", "g_per_cm3": 2.82}, "pressure": {"method": "The static pressure at that density, in r²SCAN+rVV10 by our DFT code.", "known_error": "It was within 1.5 GPa of VASP's in 19 films. It depends on the quench, and isn't a prediction of a deposited film's stress.", "caution": "Some of these results are doubtful; see the notes after them.", "gpa": 21.9, "notes_on_the_results": {"caution": ["At this density the quenched network is strongly compressed, so the values below aren't those of a film that is free of stress."]}}, "thermal_conductivity": {"method": "Calculated by the harmonic theory of Allen and Feldman, in r²SCAN+rVV10 without spin, by our plane-wave PAW DFT code. That relaxed the cell's atoms again at its volume, to 0.003 eV/Å, and found its force constants by perturbation theory, at 500 eV and the k-point (¼, ¼, ¼). They were interpolated to 4×4×4 wavevectors. The long-ranged forces of the Born charges are left out in this cell, where the filled and empty levels at that k-point, which may be a defect's, lie within 0.5 eV, and the levels there are smeared by 0.05 eV. A mode's diffusivity sums its couplings to the others by the heat flux, and we gave that sum's delta function a Gaussian's standard deviation of 3 meV, which is four spacings of the lower half of the modes. The modes have Bose–Einstein statistics, and the structure is frozen at every temperature. Anharmonicity, the long free paths of sound waves, any electrons' heat and a film's interfaces are left out.", "known_error": "It failed its check, and can read far too low. For 17 films of silicon nitride, silicon and carbon at room temperature, it gave a median 0.7 of the measured value, and 0.4 to 1.0 for eight in ten. It told them apart no better than one constant does. Hydrogenated silicon came out at a third of the measured value, and a bulk diamond-like carbon at under a tenth. Three carbon films read 0.8 to 1.5 at room temperature, and 0.4 to 0.9 at 100 K.", "cautions": ["Some of these results are doubtful; see the notes after them."], "at_300_k_w_per_m_k": 2.03, "along_x_y_and_z_at_300_k_w_per_m_k": [1.53, 2.07, 2.49], "by_temperature_w_per_m_k": {"100 K": 0.456, "150 K": 0.872, "200 K": 1.3, "250 K": 1.69, "300 K": 2.03, "400 K": 2.56, "500 K": 2.92, "600 K": 3.16}, "notes_on_the_results": {"cautions": ["In this cell, halving or doubling the Gaussian changes the value at 300 K by 13%.", "In this cell, halving or doubling the Gaussian changes the value at 100 K by 41%."]}}, "run_times": ["r²SCAN+rVV10 relaxation, perturbation theory and Allen–Feldman sums in our DFT code (116 atoms): 303 s on 16 vCPUs (AMD EPYC)."]}